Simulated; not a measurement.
{"formula": "HfZr2Ni4Bi2Sb2", "space_group": "I-42m", "property": "Bader charges", "method": {"name": "r²SCAN, with Bader's analysis of the density", "program": "our DFT code", "known_error": "In our tests on over 100 crystals, our DFT code's and VASP's mean charges of an element differed by 0.01 e in the median, and by about 0.3 e at most, in perchlorates, where our DFT code's match a calculation with all the electrons."}, "notes": ["A Bader charge is not an oxidation state: in a salt it's usually smaller, and in an alloy it also counts how the atoms share the space.", "Our own script averages the atoms' charges, and gives any maximum of the density on a bond between two like atoms of a non-metal or metalloid to those atoms.", "The values leave out spin–orbit coupling.", "The remaining notes are on the crystal's structure and ground state.", "Without spin–orbit coupling, the gap in r²SCAN of a compound of Pb, Bi or Po can be far wider than the real one, as it is in PbTe and Bi₂Te₃."], "values": {"mean_charges_e": {"Hf": 1.59, "Zr": 1.55, "Ni": -0.74, "Bi": -0.44, "Sb": -0.42}, "mean_basin_volumes_Å3": {"Hf": 15.2, "Zr": 14.7, "Ni": 16.7, "Bi": 30.8, "Sb": 27.3}}, "structure": {"cell": {"a": 6.109, "c": 12.193}, "sites": [["Hf", "2a", 0, 0, 0], ["Zr", "4d", 0, 0.5, 0.25], ["Ni", "8i", 0.2371, 0.2371, 0.1327], ["Bi", "4c", 0, 0.5, 0], ["Sb", "4e", 0, 0, 0.2616]], "relaxed_in": "r²SCAN", "starting_structure": "a calculated one from the Open Quantum Materials Database"}, "ground_state": {"method": "r²SCAN", "program": "our DFT code", "energy_above_hull_meV_per_atom": 0, "magnetic_order": "none"}, "repeats": [{"of": "Bader's analysis", "report": ["The program critic2 divided VASP's r²SCAN density of our DFT code's structure among the atoms by Bader's method.", "Bader charges, in e, as each element's mean: Hf +1.55, Zr +1.53, Ni −0.73, Bi −0.43 and Sb −0.41."]}], "run_times": {"this_property": ["Our DFT code, r²SCAN single point with Bader charges (11 atoms, 200 k-points): 46 s on 4 vCPUs (AMD EPYC)."]}}